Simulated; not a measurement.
{"formula": "MnRuGe", "space_group": "P-62m", "property": "orbital make-up of the electronic states", "method": {"name": "r²SCAN, with Löwdin's projections of the states", "program": "our DFT code", "known_error": "In our tests on 61 crystals, our DFT code and VASP agreed within 0.05 eV on a centre and 1 point on a share nine times in ten, but another choice of orbitals often changes a share by 10 to 60% of itself, and typically moves a centre by 0.1 eV, or by 0.3 for an early metal's d and 0.7 for a metal's p."}, "notes": ["Our DFT code projects the states on free atoms' orbitals, made orthogonal by Löwdin's method, and our own script averages over energy, so counts and shares are approximate.", "A shell's centre is the mean energy of the middle 80% of its filled states, over all its element's atoms, and its marks are the means around their 10% and 90% points. Its count includes its share of the bonds, so a formally empty shell has one too.", "Energies are from the Fermi level, and states are counted down to −12 eV, or −17 for Ge 4s and Ge 4p. A shell may have gaps between its marks, so its centre is a mean and needn't be a level. Weight in a distant band can pull a mark far out, and the centre too.", "Densities of states are of both spins, and are converged to about 5%, except beside narrow peaks and in dips. Those at the Fermi level are averaged over about 0.1 eV, so beside a steep edge they take in its tail.", "The rest of the states lies in shells that aren't named, such as most elements' outer s, or in no orbital, as between the atoms. Most metals' empty p shells aren't projected on, so their neighbours' counts and shares take in part of that weight.", "The remaining notes are on the crystal's structure and ground state.", "r²SCAN can give a metal moments that are too large, or that the real one lacks, and can choose the wrong order.", "r²SCAN's large moments on Mn made several metals' volumes over 5% too large in our tests."], "values": {"filled_shells": {"Mn 3d": {"electrons_per_atom": 5.6, "centre_eV": -2.96, "lower_mark_eV": -4.7, "upper_mark_eV": -1.1}, "Ru 4d": {"electrons_per_atom": 7.6, "centre_eV": -2.52, "lower_mark_eV": -5.1, "upper_mark_eV": -0.8}, "Ge 4s": {"electrons_per_atom": 1.4, "centre_eV": -9.75, "lower_mark_eV": -11.1, "upper_mark_eV": -5.1}, "Ge 4p": {"electrons_per_atom": 3.0, "centre_eV": -4.15, "lower_mark_eV": -6.3, "upper_mark_eV": -1.3}}, "states_at_the_fermi_level_per_eV_per_atom": 0.32, "mean_states_per_eV_per_atom_in_ranges_from_the_fermi_level": {"−1.5 to 0 eV": 0.75, "−0.3 to 0 eV": 0.32, "0 to 0.3 eV": 0.37, "0 to 1.5 eV": 0.47}, "shares_at_the_fermi_level_percent": {"Ru 4d": 51, "Mn 3d": 20, "Ge 4p": 19, "Ge 4s": 4, "the rest": 6}, "states_at_the_fermi_level_per_eV_per_atom_of_its_element": {"Mn 3d": 0.19, "Ru 4d": 0.49, "Ge 4s": 0.044, "Ge 4p": 0.18}}, "structure": {"cell": {"a": 6.819, "c": 3.214}, "sites": [["Mn", "3f", 0.3929, 0, 0], ["Ru", "3g", 0.7297, 0, 0.5], ["Ge", "1a", 0, 0, 0], ["Ge", "2d", "1/3", "2/3", 0.5]], "relaxed_in": "r²SCAN", "starting_structure": "a calculated one from the Alexandria database"}, "ground_state": {"method": "r²SCAN", "program": "our DFT code", "energy_above_hull_meV_per_atom": 0, "magnetic_order": "ferromagnetic"}, "notes_on_the_results": {"notes": ["Within 1.5 eV of the Fermi level the density of states, per eV and atom and averaged over about 0.1 eV, is highest (1.14) at the lower end of that range. Within 1.5 eV of the Fermi level it is lowest (0.24) at +0.95 eV."]}, "run_times": {"this_property": ["Our DFT code, r²SCAN single point with density of states (9 atoms, 396 k-points, 2,420-point k-mesh for the density of states, spin-polarised): 51 s on 16 vCPUs (AMD EPYC)."]}}